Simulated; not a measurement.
{"formula": "AgVF5", "space_group": "C2/c", "property": "refractive index and optical absorption", "method": {"name": "r²SCAN+U by independent particles, moved to HSE06's gap, without excitons, local fields, phonons or spin–orbit coupling", "program": "dft", "known_error": "We have no test on magnets, and in our tests on 54 other crystals with direct gaps over 1.2 eV, it missed the refractive index measured below the gap by 3% on average."}, "notes": ["HSE06 can hold up moments and open a false gap in a compound that is really a metal, as many with one d electron or a mixed valence are.", "The onsets share the error of HSE06's gap. In our tests on 44 magnetic insulators of 3d metals, HSE06 missed the measured gap, mostly an edge of absorption, by 0.7 eV on average, and was usually too wide.", "Coordinates of k are in the reciprocal axes of the conventional cell.", "The remaining notes are on the crystal's structure and ground state.", "In our tests on five chlorides and bromides, the gap in r²SCAN with a U was up to 1.5 eV too narrow. We have tested no fluoride, whose gap may be several eV too narrow.", "r²SCAN+U can choose the wrong magnetic order, or give one to a crystal that really has none.", "A U can give moments to a compound with one d electron that really has none, as it does the metal SrVO₃, and VO₂, whose ions really pair."], "caution": "Some of these results are doubtful; see the notes after them.", "values": {"refractive_index_at_long_wavelengths": 1.74, "electronic_permittivity": 3.02, "refractive_index_at_589_nm": 1.85, "refractive_index_at_589_nm_by_polarisation": {"at 8° from c": 1.62, "nearly perpendicular to the bc plane": 1.76, "along b": 2.12}, "birefringence_at_long_wavelengths": 0.323, "birefringence_at_589_nm": 0.497, "abbe_number": null, "onset_of_direct_absorption_at_1_per_μm_eV": 2.41, "onset_above_band_gap_eV": 0.05, "onset_of_direct_absorption_at_10_per_μm_eV": 2.77, "direct_absorption_at_589_nm_per_μm": 0, "efficiency_of_an_ideal_solar_cell_0.5_μm_thick_by_direct_absorption_percent": 12.9}, "structure": {"cell": {"a": 7.625, "b": 8.066, "c": 7.473, "beta": 118.1}, "sites": [["Ag", "4a", 0, 0, 0], ["V", "4b", 0, 0.5, 0], ["F", "4e", 0, 0.4363, 0.25], ["F", "8f", 0.0462, 0.2913, 0.9612], ["F", "8f", 0.2265, 0.0378, 0.3585]], "relaxed_in": "r²SCAN+U (U = 1 eV on V)", "starting_structure": "a guess, made by putting other elements into another crystal's structure, and relaxing or resizing it with learned potentials"}, "ground_state": {"method": "r²SCAN+U", "program": "dft", "energy_above_hull_meV_per_atom": 0, "magnetic_order": "antiferromagnetic"}, "notes_on_the_results": {"notes": ["Every transition is moved up by 1.56 eV, which makes the least direct gap 2.37 eV, as in HSE06. That is also its band gap, to within 0.02 eV.", "The transition across r²SCAN+U's least direct gap, at a point near k = (0, 0.53, 0), is forbidden or nearly so: its Kane energy 2|p|²/m is under 0.01 eV. No transition at that point up to 3.0 eV higher has a mean Kane energy of 1 eV.", "Some polarisation reaches 1 per μm at 2.37 eV, and at 2.89 eV all of them do, a spread of 0.52 eV. The first polarisation lies along b and the last nearly perpendicular to the ab plane, 90° apart.", "Up to 9 eV, the mean ε₂, smoothed by 0.1 eV, has 6 peaks, of which the lowest in energy and the most prominent are 1.9 at 2.9 eV, 1.7 at 3.8 eV, 1.1 at 4.7 eV and 3.4 at 6.5 eV.", "The mean index rises by 0.1650 from 656 to 486 nm, for an Abbe number of 5.1, which doesn't count, since the crystal absorbs at or near those wavelengths.", "Sunlight (AM1.5G) offers 8.0 mA/cm² above the band gap of 2.36 eV, of which a film 500 nm thick on a mirror, with no reflection at its front, absorbs 6.8. With only the radiative loss of a perfect absorber with that gap, a film's efficiency would be 12.9%. That is as uncertain as the absorption near the edge.", "The shift exceeds the gap that it corrects, so the strength of the absorption near the edge is uncertain. Where that absorption is strong, the index is uncertain too, even at long wavelengths. In a magnet one shift for all transitions is crude, and those within an ion's own shell, which colour many such crystals, are missing."]}, "run_times": {"this_property": ["HSE06 single point with band energies (14 atoms, 45 k-points, bands at 8 k-points, spin-polarised): 44 s on 16 vCPUs (AMD EPYC).", "r²SCAN+U single point with independent-particle optics (14 atoms, 180 k-points, 121 bands, k·p interpolation between the k-points, spin-polarised): 87 s on 16 vCPUs (AMD EPYC).", "r²SCAN+U single point with independent-particle optics (14 atoms, 180 k-points, 1 k-point for the optics, 29 empty bands, spin-polarised): 59 s on 16 vCPUs (AMD EPYC).", "Together these used 51 vCPU-minutes."]}}